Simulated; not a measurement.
{"material": "amorphous LaYO₃ on monolayer WS₂", "family": "amorphous insulators on monolayer channels", "design": {"channel": "WS2", "host": "Y", "guest": "La", "share": 0.5, "nitrogen": 0}, "what": "one cell of amorphous LaYO₃", "formula": "La19Y19O57", "method": "Quenched from the melt with the learned potential PET-MAD, which also gave the vibrations, and relaxed with its cell in r²SCAN (our DFT code). The gap with vibrations is from one snapshot, so its difference from the gap at rest is noisy. A gap is at Γ. It passes over one filled level for every 20 anions, and up to as many empty ones that are spread over fewer than ten atoms. The optical permittivity is from r²SCAN in VASP.", "check_against_measurements": {"summary": "This method failed its check, against 20 barriers for holes by photoemission on MoS₂ and WS₂ of one or more layers. A change of insulator was 1.31 eV off (root mean square), where 0.5 was allowed and predicting no change gives 1.28. The values were 1.0 eV off, and the worst, one each of TiO₂ and ZnO, 2.5 eV. Three changes of channel on silica were 0.95 eV off, against 0.57. Six conduction edges by internal photoemission were from 0.4 eV too low to 1.4 eV too high. These figures are from before hydrogen was tethered to the anions in the melt. The channel's gap, which the barrier for electrons subtracts, is unchecked, as are the density, the permittivity and the bonds.", "properties": {}}, "caveats": ["By our own rule, a cell is partly crystallised if its cations' strongest Bragg peak is over half a perfect crystal's. Glassy ones have 0.15 to 0.4 of it, and some lie between.", "The hybrid's gaps of these glasses can miss those of real films by about 2 eV either way. Silica's is 9.9 eV against a measured 8.9 (Afanas'ev and Stesmans, 2000)."], "quench_ps": 13.8, "partly_crystallised": false, "density_g_cm3": 5.573, "optical_permittivity_zz": 3.969, "gap_ev": {"r2scan": 3.854, "hse06": 4.843, "dielectric_dependent_pbe0": 5.594, "dielectric_dependent_pbe0_with_vibrations": 5.462}, "cations": {"La": {"anions_around": 6.211, "median_bond_angstrom": 2.456}, "Y": {"anions_around": 5.947, "median_bond_angstrom": 2.29}}, "largest_force_left_ev_angstrom": 0.023, "structure_from_learned_potential": {"lattice_angstrom": [[11.606, 0.0, 0.0], [0.0, 11.606, 0.0], [0.0, 0.0, 11.606]], "sites_fractional": [["O", 0.9553, 0.6694, 0.9659], ["O", 0.5214, 0.9477, 0.9433], ["Y", 0.0268, 0.7968, 0.1042], ["La", 0.356, 0.6019, 0.0201], ["La", 0.0765, 0.8117, 0.4447], ["O", 0.7921, 0.4254, 0.3899], ["Y", 0.3868, 0.664, 0.7254], ["O", 0.7089, 0.6709, 0.1974], ["La", 0.0827, 0.4609, 0.9146], ["Y", 0.6048, 0.1283, 0.5335], ["Y", 0.0805, 0.5142, 0.5884], ["La", 0.6344, 0.4622, 0.5365], ["O", 0.5538, 0.4354, 0.3363], ["O", 0.1542, 0.9299, 0.5903], ["La", 0.7857, 0.0157, 0.2901], ["Y", 0.8591, 0.275, 0.7306], ["Y", 0.1356, 0.1161, 0.8923], ["O", 0.0839, 0.4116, 0.393], ["O", 0.5175, 0.2284, 0.1533], ["O", 0.201, 0.7031, 0.1116], ["O", 0.0358, 0.1318, 0.0534], ["Y", 0.895, 0.9755, 0.9228], ["La", 0.1271, 0.5291, 0.2296], ["O", 0.4165, 0.5032, 0.8313], ["O", 0.3409, 0.9698, 0.2029], ["La", 0.6136, 0.4388, 0.9033], ["O", 0.2505, 0.1777, 0.6015], ["O", 0.7464, 0.8598, 0.8909], ["Y", 0.8998, 0.2612, 0.0583], ["O", 0.3136, 0.226, 0.2892], ["O", 0.7262, 0.4121, 0.7213], ["La", 0.836, 0.558, 0.0832], ["La", 0.8208, 0.9392, 0.5959], ["Y", 0.4146, 0.38, 0.2294], ["Y", 0.6004, 0.9011, 0.7781], ["O", 0.4588, 0.7408, 0.1283], ["La", 0.3306, 0.9185, 0.9832], ["O", 0.8539, 0.2145, 0.2491], ["O", 0.1194, 0.8921, 0.2545], ["Y", 0.3018, 0.7906, 0.249], ["Y", 0.3302, 0.5954, 0.4645], ["La", 0.3488, 0.2869, 0.9957], ["Y", 0.5639, 0.7946, 0.5103], ["O", 0.9945, 0.4295, 0.0996], ["O", 0.6504, 0.6483, 0.4289], ["O", 0.0416, 0.5829, 0.7596], ["O", 0.2434, 0.4379, 0.074], ["O", 0.994, 0.3352, 0.6096], ["O", 0.2642, 0.9981, 0.8029], ["O", 0.4952, 0.471, 0.0826], ["O", 0.5247, 0.2964, 0.5831], ["O", 0.4507, 0.8444, 0.6672], ["O", 0.8588, 0.9042, 0.1075], ["Y", 0.4736, 0.0823, 0.2814], ["La", 0.0584, 0.1114, 0.5998], ["O", 0.3457, 0.5438, 0.2781], ["O", 0.9649, 0.6538, 0.2216], ["Y", 0.6864, 0.3188, 0.2545], ["O", 0.4825, 0.5923, 0.5821], ["O", 0.7029, 0.6152, 0.9316], ["O", 0.2117, 0.2932, 0.8514], ["O", 0.434, 0.7444, 0.3813], ["Y", 0.3276, 0.994, 0.6215], ["O", 0.8493, 0.1536, 0.5433], ["O", 0.7343, 0.3685, 0.0726], ["O", 0.9367, 0.8531, 0.7463], ["O", 0.2728, 0.1109, 0.0273], ["O", 0.975, 0.1068, 0.7808], ["O", 0.5026, 0.2615, 0.8753], ["O", 0.6387, 0.1656, 0.3542], ["O", 0.2668, 0.4319, 0.5542], ["O", 0.0844, 0.9117, 0.9507], ["O", 0.3015, 0.7438, 0.8748], ["O", 0.792, 0.1333, 0.9577], ["La", 0.6067, 0.1269, 0.9988], ["La", 0.1608, 0.0836, 0.2082], ["O", 0.0803, 0.1619, 0.4018], ["O", 0.1901, 0.6792, 0.3695], ["O", 0.9717, 0.6493, 0.5207], ["La", 0.8359, 0.658, 0.3759], ["O", 0.4431, 0.046, 0.4776], ["La", 0.1234, 0.7959, 0.7744], ["La", 0.836, 0.6818, 0.7931], ["Y", 0.2203, 0.2831, 0.4411], ["La", 0.3711, 0.331, 0.7004], ["O", 0.2323, 0.668, 0.6216], ["O", 0.8888, 0.8712, 0.4123], ["O", 0.6679, 0.0484, 0.6978], ["O", 0.9331, 0.3463, 0.8846], ["La", 0.6588, 0.8209, 0.0686], ["O", 0.6696, 0.9461, 0.4599], ["O", 0.6209, 0.9954, 0.1744], ["Y", 0.9278, 0.2949, 0.4163], ["Y", 0.5412, 0.6218, 0.2681], ["O", 0.6999, 0.7847, 0.657]]}, "structure_after_r2scan": {"lattice_angstrom": [[11.951, 0.045, -0.14], [0.045, 11.174, 0.037], [-0.14, 0.037, 11.694]], "sites_fractional": [["O", 0.9562, 0.6554, 0.9647], ["O", 0.5348, 0.9549, 0.9407], ["Y", 0.0269, 0.7967, 0.1009], ["La", 0.349, 0.5991, 0.0219], ["La", 0.0639, 0.8181, 0.4317], ["O", 0.7919, 0.4189, 0.3875], ["Y", 0.4072, 0.6849, 0.7355], ["O", 0.7046, 0.6619, 0.1995], ["La", 0.0807, 0.4627, 0.9201], ["Y", 0.5872, 0.1238, 0.5333], ["Y", 0.0628, 0.494, 0.5856], ["La", 0.6273, 0.4607, 0.5403], ["O", 0.5549, 0.4385, 0.3353], ["O", 0.1275, 0.9329, 0.5861], ["La", 0.7835, 0.0122, 0.3034], ["Y", 0.8401, 0.2625, 0.7574], ["Y", 0.1363, 0.1098, 0.8893], ["O", 0.0799, 0.4105, 0.4016], ["O", 0.5132, 0.2224, 0.1557], ["O", 0.1939, 0.694, 0.1142], ["O", 0.0352, 0.132, 0.0447], ["Y", 0.8998, 0.9759, 0.9156], ["La", 0.1261, 0.5247, 0.2347], ["O", 0.4199, 0.5052, 0.834], ["O", 0.3393, 0.9689, 0.198], ["La", 0.6077, 0.4422, 0.9054], ["O", 0.2569, 0.1752, 0.5956], ["O", 0.7503, 0.8642, 0.8889], ["Y", 0.8984, 0.2575, 0.0592], ["O", 0.3213, 0.2218, 0.2932], ["O", 0.7158, 0.4161, 0.7278], ["La", 0.8384, 0.5539, 0.0863], ["La", 0.8306, 0.9333, 0.5906], ["Y", 0.4146, 0.3793, 0.2318], ["Y", 0.6205, 0.9318, 0.7764], ["O", 0.4484, 0.7427, 0.1266], ["La", 0.3497, 0.9206, 0.9801], ["O", 0.8448, 0.2081, 0.2415], ["O", 0.1191, 0.8948, 0.2473], ["Y", 0.2962, 0.7873, 0.2489], ["Y", 0.3269, 0.6108, 0.4766], ["La", 0.3527, 0.286, 0.9905], ["Y", 0.5621, 0.8018, 0.5167], ["O", 0.9923, 0.4195, 0.1136], ["O", 0.6481, 0.6525, 0.4337], ["O", 0.0813, 0.5783, 0.7562], ["O", 0.2423, 0.4282, 0.0822], ["O", 0.9642, 0.3261, 0.6077], ["O", 0.2556, 0.9891, 0.7938], ["O", 0.4884, 0.4661, 0.0817], ["O", 0.5086, 0.2991, 0.5811], ["O", 0.4718, 0.8664, 0.6826], ["O", 0.8595, 0.9026, 0.0984], ["Y", 0.4739, 0.0714, 0.2806], ["La", 0.0606, 0.1267, 0.6012], ["O", 0.344, 0.5441, 0.2906], ["O", 0.9648, 0.6542, 0.2248], ["Y", 0.6837, 0.3214, 0.2576], ["O", 0.4823, 0.5951, 0.5896], ["O", 0.7027, 0.6215, 0.9396], ["O", 0.2104, 0.2947, 0.8474], ["O", 0.4327, 0.7524, 0.3836], ["Y", 0.3145, 0.9676, 0.6155], ["O", 0.8861, 0.1088, 0.4881], ["O", 0.7278, 0.36, 0.0725], ["O", 0.9329, 0.8457, 0.7526], ["O", 0.2708, 0.1084, 0.0207], ["O", 0.9752, 0.1086, 0.7774], ["O", 0.509, 0.2514, 0.8841], ["O", 0.6308, 0.1709, 0.3632], ["O", 0.254, 0.4449, 0.5618], ["O", 0.0805, 0.9083, 0.9462], ["O", 0.306, 0.7448, 0.8782], ["O", 0.7947, 0.1472, 0.93], ["La", 0.6209, 0.1345, 0.0141], ["La", 0.1658, 0.0893, 0.2023], ["O", 0.0966, 0.1654, 0.3877], ["O", 0.1878, 0.6836, 0.3749], ["O", 0.9704, 0.6473, 0.524], ["La", 0.8313, 0.6422, 0.3767], ["O", 0.44, 0.0234, 0.478], ["La", 0.1251, 0.7951, 0.7716], ["La", 0.8264, 0.6804, 0.7959], ["Y", 0.2294, 0.2823, 0.4388], ["La", 0.3628, 0.338, 0.6999], ["O", 0.2756, 0.74, 0.619], ["O", 0.8733, 0.8518, 0.4019], ["O", 0.701, 0.0779, 0.6858], ["O", 0.9215, 0.3632, 0.8902], ["La", 0.6685, 0.8185, 0.0642], ["O", 0.6691, 0.9489, 0.4676], ["O", 0.6213, 0.99, 0.1805], ["Y", 0.9315, 0.2833, 0.4022], ["Y", 0.5384, 0.6296, 0.2735], ["O", 0.698, 0.789, 0.6649]]}, "run_times": ["r²SCAN and HSE06 on the channel in our DFT code, 2 runs (3 to 12 atoms): 22 to 28 s each on 16 vCPUs (AMD EPYC, Intel Xeon).", "melt, quench and vibrations of the glass with PET-MAD, 6 runs (95 atoms): 1,310 to 1,797 s each on 4 vCPUs (AMD EPYC).", "r²SCAN relaxation of the glass in our DFT code, 6 runs (95 atoms): 314 to 618 s each on 16 vCPUs (AMD EPYC, Intel Xeon).", "levels of the glass in our DFT code, once with HSE06 and twice with dielectric-dependent PBE0, 6 runs (95 atoms): 247 to 301 s each on 16 vCPUs (AMD EPYC).", "melt and quench of the film with PET-MAD, 16 runs (117 atoms): 1,186 to 2,096 s each on 4 vCPUs (AMD EPYC).", "relaxation of the sheet on the film with PET-MAD and D3, 16 runs (153 atoms): 379 to 645 s each on 4 vCPUs (AMD EPYC).", "r²SCAN+rVV10 relaxation of the stack in our DFT code, 16 runs (153 atoms): 76 to 275 s each on 16 vCPUs (AMD EPYC, Intel Xeon)."]}